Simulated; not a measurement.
{"step": "Mo(N(CH3)2)4(NH3)* → Mo(HN(CH3)2)(N(CH3)2)3(NH2)*", "face": "β-Mo₂N(001)", "about": "Part of a network of reactions for the thermal atomic layer deposition of Mo2N on itself. In rev-vdW-DF2 it had the lowest surface energy of 12 endings with the film's own formula, of 8 low-index faces that aren't polar, each in its smallest cell. In rev-vdW-DF2's tests of this slab with Cl, CO and an adatom, a finer k-mesh than the energies' moved an energy of adsorption by up to 0.03 eV (1.3%), a wider cell (where the site was the same) by 0.01 eV (0.4%), and more held layers by 0.01 eV (0.6%), where the percentages are of those energies' mean size. In rev-vdW-DF2 3.5% of the bulk crystal's phonon modes are imaginary, down to 125i cm⁻¹, so it may distort, though this slab didn't. By that functional's static energies this ending would take up more N wherever the film is stable, so a lone fragment here binds to a face that would probably be partly covered. Vibrations are taken on a rigid slab, so by the reduced mass the stretch of a bond to one of its N, other than H's, can be a quarter or more too low. The film is taken to be this form of the crystal, though it may grow in another, or be amorphous.", "method": "Plane-wave PAW DFT in our DFT code. rev-vdW-DF2 made the structures and vibrations, from starts that learned potentials proposed, and r²SCAN+rVV10, optB88-vdW and RPBE are single points on those structures. optB88-vdW is close kin to rev-vdW-DF2, so their agreement shows little, and RPBE has no dispersion, so it binds large fragments too weakly. A star marks what is adsorbed. Each fragment is alone in its cell on a clean face, where a film that grows is crowded and rough. Energies are electronic, with no zero-point energy unless they say so. The slab is Mo108N54, with its lowest 108 atoms held, in a cell of 1.62 nm² by 30 Å, with a dipole correction. Its k-mesh is 2×2 shifted for structures and 2×2 shifted for energies, which are extrapolated from a Gaussian smearing of 0.2 eV. Each energy had a search for lower electronic states. rev-vdW-DF2's also tested for a magnet, and the other methods have spin only where it found one. Wavenumbers are with the slab held still, so by the reduced mass the stretch of a bond to one of its atoms is too low, by up to about half where that atom is much the lighter. Reactants and products are each at their lowest found, and apart, from runs that aren't among those timed here. Atoms count as bonded within 1.22 times the sum of their covalent radii plus 0.1 Å, and hollows of different stacking aren't told apart.", "search": "The learned potential PET-MAD began 18 scans and 40 guesses with the bonds half made, and refined the lowest, which it also tried at 24 other places. Another learned potential climbed from 32 copies of the lowest tops. DFT tried 2 of the lowest paths, and a lower one may exist. Moves between sites and conformers are taken to be faster than the step. One calculator jumped between all these structures, which is the likely cause of any warning on its trajectory's energy.", "known_errors": ["Against 15 barriers of small molecules on Ru, Rh, Ir and NiAl, derived from measurements (three are those of functionals that match molecular beams, one of them RPBE), the mean absolute error was 0.41 eV (46% of the mean size) in rev-vdW-DF2, 0.50 (55%) in r²SCAN+rVV10, 0.35 (39%) in optB88-vdW and 0.16 (18%) in RPBE. On average rev-vdW-DF2 put the 7 from the gas 0.56 eV (77%) too low, the 5 splittings on the surface 0.29 eV (31%) too low and the 3 recombinations 0.28 eV (22%) too high. In rev-vdW-DF2, 29 differences between them of over 0.2 eV (0.87 on average) were 58% off, and 86% had the right sign. So rev-vdW-DF2 missed our pass mark (0.2 eV and 25%, with differences under 50% off and 85% right in sign). RPBE met it. Trends between faces are barely tested. No measured case had a halogen, a precursor or a large ligand, or was on Mo or a silicide.", "In all 26 whole reactions that were checked against tabulated enthalpies (of metal halides, carbonyls and RuO₄), all four methods put the way from the gaseous precursor to the film too far uphill, by a mean 1.6 to 1.9 eV a molecule (47% to 57% of the mean size). Their spread doesn't show this error, and how it's shared among the steps is unknown.", "A random 162 steps were searched again on PET-MAD alone, about three times as hard and from another seed. In rev-vdW-DF2 its top was over 0.1 eV lower (about 14% of a typical barrier) in 24, and that much higher in 11. Only 10 of the lower ones were converged saddles that lead to the products, and those were at most 0.5 eV lower.", "As a test of the program alone, VASP made r²SCAN+rVV10 single points on the same structures for 1099 steps of smaller fragments without spin. Its barriers differed from our DFT code's by a mean 0.004 eV (0.6% of their mean size), and by at most 0.03."], "outcome": "On the lowest proposed path DFT couldn't converge this step's saddle, so the barrier is only an estimate, which may be too high or too low. The top is no stationary point: DFT relaxed it with its reacting coordinates held where PET-MAD's path was highest, and with springs on any other bond within the adsorbate that was about to part. ", "reaction_energy_eV": {"rev-vdW-DF2": -1.16, "r²SCAN+rVV10": -1.17, "optB88-vdW": -1.13, "RPBE": -1.07, "range": "0.10 eV, 9% of their mean size (0.04 eV without RPBE)", "signs": "agree"}, "in_rev-vdW-DF2": {"apart": {"Mo(N(CH3)2)4(NH3)*": "Mo to 4 Mo; N to 1 Mo (×3)", "Mo(HN(CH3)2)(N(CH3)2)3(NH2)*": "Mo to 4 Mo; N to 1 Mo (×4)"}, "at_the_top": {"bonds_to_the_slab_Å": {"Mo1–Mo(s)": [2.75, 2.87, 2.89, 2.96], "N6–Mo(s)": [2.17], "N15–Mo(s)": [2.17], "N33–Mo(s)": [2.19], "N38–Mo(s)": [2.33]}, "own_bonds_Å": {"Mo1–N6": 2.51, "C2–N6": 1.47, "N6–C7": 1.48, "Mo1–N15": 2.28, "C11–N15": 1.47, "N15–C16": 1.48, "Mo1–N24": 2.21, "C20–N24": 1.46, "N24–C25": 1.46, "Mo1–N33": 2.26, "C29–N33": 1.47, "N33–C34": 1.48, "Mo1–N38": 2.35, "Mo1–H40": 2.12, "N38–H40": 1.21}, "bader_charge_e": -0.96, "bader_charges_e": {"Mo1": 1.15, "C2": 0.32, "N6": -1.03, "C7": 0.24, "C11": 0.32, "N15": -1.06, "C16": 0.29, "C20": 0.35, "N24": -1.09, "C25": 0.34, "C29": 0.31, "N33": -1.04, "C34": 0.29, "N38": -1.18}, "work_function_eV": {"clean": 4.16, "with_it": 3.33}, "d_band_centre_of_the_bonded_atoms_when_clean_eV": -0.31, "largest_move_of_a_slab_atom_Å": 0.15, "wavenumbers_cm-1": "842i 67 71 86 98 104 125 135 146 157 169 179 187 194 217 219 234 239 251 258 262 272 278 282 292 303 309 315 333 339 353 370 383 407 450 468 481 509 517 527 539 548 569 595 706 800 862 885 894 939 968 977 981 1027 1032 1040 1045 1055 1068 1070 1074 1094 1099 1108 1115 1138 1145 1155 1166 1202 1337 1340 1351 1369 1374 1378 1382 1397 1400 1404 1405 1411 1414 1419 1424 1432 1435 1436 1442 1452 1456 1463 1472 1489 1513 1548 1581 2625 2671 2721 2775 2816 2841 2847 2848 2860 2865 2874 2891 2896 2905 2906 2912 2917 2941 3041 3081 3106 3156 3159 3255 3263 3365", "structure_Å": "Mo1 0.00 0.00 1.79; C2 3.01 -1.30 2.52; H3 4.04 -1.55 2.13; H4 2.40 -2.18 2.32; H5 3.13 -1.19 3.61; N6 2.51 -0.07 1.90; C7 3.60 0.88 2.23; H8 3.71 1.04 3.32; H9 3.46 1.90 1.82; H10 4.57 0.47 1.88; C11 1.12 2.80 2.67; H12 1.93 2.08 2.65; H13 0.90 3.03 3.73; H14 1.47 3.75 2.19; N15 -0.07 2.27 1.99; C16 -1.10 3.24 2.42; H17 -1.41 3.08 3.47; H18 -2.02 3.22 1.81; H19 -0.68 4.27 2.34; C20 1.14 0.27 4.77; H21 1.52 -0.36 5.59; H22 1.99 0.62 4.17; H23 0.67 1.16 5.24; N24 0.18 -0.46 3.95; C25 -0.90 -0.89 4.83; H26 -0.48 -1.29 5.78; H27 -1.48 -1.70 4.38; H28 -1.59 -0.07 5.11; C29 -2.94 -1.46 2.41; H30 -2.42 -2.39 2.19; H31 -3.95 -1.51 1.92; H32 -3.17 -1.41 3.49; N33 -2.24 -0.24 1.96; C34 -3.06 0.83 2.56; H35 -4.14 0.62 2.39; H36 -2.91 0.88 3.66; H37 -2.83 1.80 2.14; N38 0.11 -2.32 2.14; H39 -0.74 -2.86 2.35; H40 0.35 -1.63 3.11; H41 0.87 -3.02 2.11; Mo(s) -2.05 -0.12 -0.22; Mo(s) 2.16 -0.12 -0.24; Mo(s) 0.03 1.95 -0.15; Mo(s) 0.05 -2.11 -0.18"}}, "doubts": ["Some of these results are doubtful; see the notes after them."], "notes_on_the_results": {"doubts": ["Mo(N(CH3)2)4(NH3)* has a moment in r²SCAN+rVV10 that differs from rev-vdW-DF2's by over 2 μB, so that energy may include the slab's own magnetism.", "Mo(HN(CH3)2)(N(CH3)2)3(NH2)* has a moment in r²SCAN+rVV10 that differs from rev-vdW-DF2's by over 2 μB, so that energy may include the slab's own magnetism."]}, "run_times": ["a search for a fragment's poses with the learned potential PET-MAD (203 atoms): 3,038 s on 16 vCPUs (AMD EPYC).", "a search for a step's saddles with the learned potential PET-MAD (203 atoms): 4,207 s on 16 vCPUs (AMD EPYC).", "rev-vdW-DF2 search for a saddle and its ends in our DFT code, with the learned potential PET-MAD choosing the steps, 2 runs (203 atoms): 3,770 to 4,270 s each on 16 vCPUs (AMD EPYC).", "rev-vdW-DF2 relaxation of a slab in our DFT code (162 atoms): 446 s on 16 vCPUs (Intel Xeon).", "rev-vdW-DF2 single point on a slab in our DFT code, with a search for lower electronic states, 3 runs (162 to 203 atoms): 199 to 1,733 s each on 16 vCPUs (AMD EPYC, Intel Xeon).", "r²SCAN+rVV10 single point on a slab in our DFT code, with a search for lower electronic states, 2 runs (162 to 203 atoms): 438 to 519 s each on 16 vCPUs (AMD EPYC, Intel Xeon).", "optB88-vdW single point on a slab in our DFT code, with a search for lower electronic states, 2 runs (162 to 203 atoms): 121 to 174 s each on 16 vCPUs (AMD EPYC).", "RPBE single point on a slab in our DFT code, with a search for lower electronic states, 2 runs (162 to 203 atoms): 101 to 115 s each on 16 vCPUs (AMD EPYC, Intel Xeon).", "searches for saddles and their ends with a learned potential, and not DFT (203 atoms): 30 s on one shared H100.", "rev-vdW-DF2 force constants of an adsorbate by finite differences in our DFT code, 7 runs (203 atoms): 2,235 to 5,729 s each on 16 vCPUs (AMD EPYC, Intel Xeon)."]}